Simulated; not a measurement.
{"formula": "WO3", "space_group": "P-42_1m", "property": "dielectric response", "method": {"name": "r²SCAN perturbation theory, at 0 K", "program": "dft"}, "notes": ["The indices and the reflectance, at normal incidence, hold well below the gap and above the vibrations, and the polarisability is by Clausius and Mossotti's relation. A single permittivity is a mean over directions, and the single index and the reflectance follow from the mean electronic permittivity. The principal indices are listed lowest first, and the birefringence is their spread.", "Tensors have x along a and y in the plane of a and b, and a Born tensor is that of the atom at its site's listed position, with a row for each direction of the field. An element's sites are numbered in the structure's order.", "The listed frequencies are harmonic, at Γ and transverse, with each degenerate set given once, and a negative one is imaginary. Stability away from Γ wasn't calculated.", "The values leave out spin–orbit coupling.", "The remaining notes are on the crystal's structure and ground state.", "The gap in r²SCAN is typically 20 to 30% too narrow, by our tests."], "structure": {"cell": {"a": 7.563, "c": 3.901}, "sites": [["W", "4e", 0.2309, 0.7309, 0.0598], ["O", "4e", 0.2438, 0.7438, 0.5093], ["O", "8f", 0.0057, 0.2509, 0.005]], "relaxed_in": "r²SCAN", "starting_structure": "a calculated one from the Materials Project"}, "values": {"static_permittivity": null, "electronic_permittivity": 5.17, "ionic_permittivity": null, "refractive_index": 2.27, "principal_refractive_indices": [2.141, 2.336, 2.336], "birefringence": 0.195, "reflectance_below_the_gap": 0.151, "electronic_polarisability_Å3_per_formula_unit": 7.74, "static_permittivity_tensor": null, "electronic_permittivity_tensor": [[5.46, 0, 0], [0, 5.46, 0], [0, 0, 4.58]], "born_charges_e": [{"site": "W", "mean": 8.71, "tensor": [[9.34, -0.13, 0.56], [-0.13, 9.34, 0.56], [0.15, 0.15, 7.44]]}, {"site": "O1", "mean": -2.54, "tensor": [[-1.13, -0.07, -0.46], [-0.07, -1.13, -0.46], [-0.14, -0.14, -5.35]]}, {"site": "O2", "mean": -3.08, "tensor": [[-6.9, 0.5, 0.84], [0.25, -1.3, -0.07], [0.4, -0.09, -1.04]]}], "infrared_active_frequencies_cm-1": [81, 232, 236, 240, 259, 290, 300, 324, 329, 332, 367, 417, 662, 782, 784, 1015, 1058], "permittivity_that_each_adds": null, "other_optical_frequencies_cm-1": [-55, 65, 73, 130, 216, 247, 249, 257, 283, 326, 329, 376, 457, 627, 658, 755, 791], "highest_polar_longitudinal_frequency_cm-1": 1060}, "measured": ["Measured on WO3 (P21/c): electronic permittivity 5 (300 K).", "Measured on WO3 (P21/c): refractive index 2.5 (single crystal, 298 K, mean of principal indices, modified Chaulnes method).", "Measured on WO3 (P21/c): refractive index 2.3.", "Measured on WO3 (P21/c): size of the birefringence 0.42 (single crystal, 298 K, maximum birefringence, modified Chaulnes method)."], "ground_state": {"method": "r²SCAN", "program": "dft", "energy_above_hull_meV_per_atom": 0, "magnetic_order": "none"}, "notes_on_the_results": {"notes": ["The static permittivity is too unsure to count as a result. A vibration at Γ is imaginary, at 55i cm⁻¹, so in r²SCAN the crystal would distort, unless zero-point motion or heat holds it. The ions' response holds only at a minimum. Moving the atoms along the vibration at 55i cm⁻¹ would lower the space group to P2_12_12. As calculated, the static permittivity would be 31.5 in the plane of a and b and 10.9 along c, with a mean of 24.6.", "The lowest optical vibration's kinetic energy is 99% O, and the highest one's 99% O.", "By site, the lowest vibration's kinetic energy is 99% O2."], "on_the_method": {"known_error": "In our tests against measurements, in r²SCAN, electronic permittivities over 5, in transition metals' compounds, were typically 16% too high (12 crystals)."}}, "run_times": {"this_property": ["r²SCAN DFPT Γ-point phonons, permittivity and Born charges with their ground state (16 atoms, 72 k-points, 360-point k-mesh for the field's response in a reduced basis): 3.1 min on 16 vCPUs (AMD EPYC)."]}}